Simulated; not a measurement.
{"formula": "Sn", "space_group": "I4/mmm", "property": "Mössbauer parameters", "of": {"nucleus": "119Sn"}, "method": {"name": "r²SCAN", "program": "dft", "known_error": "In our tests its isomer shifts missed 27 measured ones by 0.12 mm/s on average, and its splittings were typically a quarter off, and too large for tin(II)."}, "notes": ["The parameters are for atoms at rest. Velocities are for the γ ray of 23.87 keV. The splitting has the sign of eQVzz, for the excited level's tabulated quadrupole moment Q of −132 mb (Stone, IAEA, INDC(NDS)-0833, 2021).", "The isomer shift is against CaSnO₃ or SnO₂, from the density at the nucleus by a straight line that is fitted to the measured shifts of 27 sites. How well it ranks similar crystals hasn't been tested.", "Spin–orbit coupling is left out, which can move the gradients at and beside Sn. In our tests it moved some heavy elements' by next to nothing, and Bi's in Bi₂Se₃ by over half.", "The remaining notes are on the crystal's structure and ground state.", "A real form can lie above another if it is made at high pressure or temperature. DFT can also misrank two forms, as r²SCAN puts rutile above anatase, and hcp Co above bcc.", "r²SCAN puts grey tin, the reference for Sn, about 0.1 eV per atom too far below white tin, the metal (against the real difference in Mehl et al., arXiv:2010.07168). So a metal's formation energy can be about 0.1 eV too high for each Sn atom, as our fit to measured intermetallics also finds, with a wide scatter. That changes its energy above the hull only where elemental Sn is a competing phase."], "caution": "The crystal's structure or ground state is in some doubt; see the notes after the results.", "structure": {"cell": {"a": 4.056, "c": 3.31}, "sites": [["Sn", "2a", 0, 0, 0]], "relaxed_in": "r²SCAN", "starting_structure": "a calculated one from the Open Quantum Materials Database"}, "values": {"sites": {"Sn": {"isomer_shift_mm_per_s": 2.88, "quadrupole_splitting_mm_per_s": -0.11, "Vzz_1e21_V_per_m2": 1.38, "asymmetry": 0, "Vzz_axis": "along c (towards a neighbouring Sn)"}}}, "ground_state": {"method": "r²SCAN", "program": "dft", "energy_above_hull_meV_per_atom": 230, "magnetic_order": "none"}, "notes_on_the_results": {"notes": ["At Sn, a coarser mesh of k-points changes the quadrupole splitting by 0.01 mm/s.", "By Löwdin's projections, Sn's valence shell holds 1.68 s and 2.29 p electrons, of which the p orbital along the axis of Vzz holds 0.75 electrons, and the two across it 0.77 each on average. These counts move charge from anions to cations, so they compare only between sites with like neighbours, and to about 0.03 electron. In our tests an imbalance of under 0.2 electron followed the gradient poorly. In a few test crystals an s electron was worth about +3.6 mm/s of shift, and a p electron −0.4.", "The remaining notes are on the crystal's structure and ground state.", "Another structure of this formula, a measured one (COD 9008568) in space group Fd-3m, lies 230 meV per atom below the crystal."]}, "run_times": {"this_property": ["r²SCAN single point with electric field gradients, 2 runs (1 atom): 9 s (25×25×25 k-mesh) and 20 s (34×34×34 k-mesh) on 4 vCPUs (Intel Xeon).", "r²SCAN single point (1 atom, 20×20×20 k-mesh): 12 s on 4 vCPUs (Intel Xeon).", "Together these used 2.7 vCPU-minutes."]}}